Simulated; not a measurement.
{"formula": "Pd2In3", "space_group": "P-3m1", "property": "relaxed structure and ground state", "method": {"name": "vdW-DF-cx", "program": "VASP 6.6.1", "in_general": "The crystal is relaxed with density functional theory in VASP, a plane-wave PAW code, using vdW-DF-cx, a nonlocal van der Waals functional, with spin. DFT starts from a learned potential's guess (PET-MAD or PET-OMat) where that lies near the starting structure, and from the starting structure too where the guess goes far. A few collinear magnetic orders are tried wherever a moment survives, and the relaxation keeps the starting symmetry unless such an order lowers it. All this is at 0 K, for perfectly ordered crystals, without zero-point energy, spin–orbit coupling or a Hubbard U. VASP gives the energies, forces and stresses, and our own optimiser moves the atoms and the cell, with the stress corrected for the finite cutoff."}, "values": {"volume_Å3_per_atom": 19.72, "density_g_per_cm3": 9.38, "formation_energy_eV_per_atom": -0.475, "band_gap_eV": 0.0, "magnetic_order": "none"}, "structure": {"cell": {"a": 4.53, "c": 5.55}, "sites": [["Pd", "2d", "1/3", "2/3", 0.1487], ["In", "1a", 0, 0, 0], ["In", "2d", "1/3", "2/3", 0.6434]], "relaxed_in": "vdW-DF-cx", "starting_structure": "a calculated one from the Materials Project", "before_relaxation": {"space_group": "P-3m1", "cell": {"a": 4.561, "c": 5.564}, "sites": [["Pd", "2d", "1/3", "2/3", 0.15], ["In", "1a", 0, 0, 0], ["In", "2d", "1/3", "2/3", 0.6449]]}}, "notes_on_the_results": {"notes": ["Relaxed Pd₂In₃: space group P-3m1, 5 atoms in the primitive cell, 19.72 Å³ per atom, 9.38 g/cm³", "Neighbours: Pd has 8 In at 2.74 to 2.86 Å and 3 Pd at 3.09 Å. In1 has 6 Pd at 2.74 Å and 6 In at 3.28 Å. In2 has 5 Pd (1 at 2.75, 1 at 2.80 and 3 at 2.86 Å) and 6 In (3 at 3.06 and 3 at 3.28 Å).", "Formation energy: −0.475 eV per atom, from fcc Pd (space group Fm-3m) and tetragonal In (space group I4/mmm).", "Magnetism: no moments. No lower state came from starting with parallel spins.", "Band gap (vdW-DF-cx): none, so it is a metal. The density of states at the Fermi level, averaged over about 0.1 eV, is 0.29 per eV per atom."]}, "run_times": {"this_calculation": ["VASP, vdW-DF-cx single point, 4 runs (5 atoms): from 35 s (4×4×4 k-mesh, spin-polarised, light settings) to 87 s (525 k-points) on 16 vCPUs, summing to 3.6 min.", "The learned potential PET-OMat, finite-difference Hessian to precondition DFT's relaxation, 2 runs (5 atoms): 9 s each on 4 vCPUs (AMD EPYC).", "VASP, vdW-DF-cx relaxation, 2 runs (5 atoms, 3 steps): 1.9 min (243 k-points) and 2.6 min (525 k-points) on 16 vCPUs (Intel Xeon).", "VASP, vdW-DF-cx single point with band energies (5 atoms, 525 k-points, bands at 131 k-points): 1.9 min on 16 vCPUs (Intel Xeon).", "Together these used 2.7 vCPU-hours."]}}